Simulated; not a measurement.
{"material": "amorphous As₈S₈₃Se₉", "family": "infrared chalcogenide glasses", "design": {"base": "S", "second": "As", "second_percent": 8, "third": "Se", "third_percent": 9, "fourth": null, "fourth_percent": 0}, "nominal_atomic_percent": {"As": 8.0, "S": 83.0, "Se": 9.0}, "method": "A learned potential (a NEP) cooled 6 melts of about 100 atoms (starting temperature 1200 K) at 0.7 K/ps, under 0.3 GPa, and another, PET-MAD, annealed them. r²SCAN+rVV10 then relaxed each glass's atoms and volume at 0 K. The melts were cooled under a load, which was chosen to bring six trial glasses near their measured densities. So fast a quench leaves more disorder than a real glass has, and the composition may really crystallise or unmix. VASP then calculated the cells in r²SCAN+rVV10 at one k-point, without spin. A cell counts as relaxed if no force is over 0.15 eV/Å. A learned potential proposes how the ions follow a strain or a field, and directions in which it slides are pinned. That can leave one cell's modulus a fifth too high. The moduli are Voigt's averages, an upper bound. Neighbours are counted within 0.4 Å of the sum of their covalent radii but not across four-membered rings, and their means are over the atoms. The mean bond length averages each kind of bond's median. The formation energy is from the elements' crystals and molecules, whose runs had their own cutoff and k-meshes, with no correction. The electrons' responses are plain r²SCAN's. The spectrum is of independent electrons on a finer mesh, with the empty bands raised by HSE06's shift. Tauc's line is fitted where α is 100,000 to 400,000 per cm. The index is at 1550 nm, from that spectrum alone. The index leaves out the defects' absorption, below the Tauc gap or under 0.25 eV in r²SCAN. A nearly gapless cell's index can be a fifth from the others'.", "check_against_measurements": {"summary": "Against measurements on chalcogenide films and glasses, this method's mean error, and its root-mean-square error in a change, were: density 3% low and 4% (32 cases, and 1 with no value); Young's modulus 14% low and 20% (32 cases); index 7% high and 11% (18 cases); dielectric constant κ 4% high and 24% (8 cases, and 2 with no value); Tauc gap 22% low and 29% (27 cases). Over amorphous materials of all sorts, they were 1% high and 2% for 50 bond lengths, and 1% high and 13% for 53 coordination numbers. Between like materials the Tauc gap did no better than predicting no change. There were too few cases to judge dielectric constant κ. No formation energy or thermal conductivity was compared.", "properties": {"density": {"bar": "met", "least_change_taken_as_resolved": "10%"}, "Young's modulus": {"bar": "missed, with an error in a change of 20%, against a bar of 13% and 44% for predicting no change", "least_change_taken_as_resolved": "22%"}, "refractive index": {"bar": "missed, with an error in a change of 11%, against a bar of 3.5% and 22% for predicting no change", "least_change_taken_as_resolved": "13%"}, "mean bond length": {"bar": "missed, with an error in a change of 2.7% among films, against a bar of 2% and 22% for predicting no change", "least_change_taken_as_resolved": "4%"}, "mean coordination number": {"bar": "missed, with an error in a change of 13% (15% among films), against a bar of 10% and 69% for predicting no change", "least_change_taken_as_resolved": "17%"}}, "failed": {"Tauc gap, between like materials": "an error in a change of 29%, against a bar of 9% and 24% for predicting no change"}}, "remarks": ["Tauc's line is fitted to the cells' mean r²SCAN spectrum of independent electrons, raised by that much, where α is 100,000 to 400,000 cm⁻¹."], "density_g_per_cm3": {"mean": 2.422, "standard_error": 0.021, "cells": 6}, "youngs_modulus_gpa": {"mean": 10.101, "standard_error": 1.038, "cells": 6}, "refractive_index": {"mean": 2.197, "standard_error": 0.031, "cells": 4}, "static_dielectric_constant": {"mean": 5.305, "standard_error": 0.177, "cells": 3}, "tauc_gap_ev": {"mean": 2.197, "standard_error": 0.085, "cells": 4}, "mean_coordination": {"mean": 2.077, "standard_error": 0.003, "cells": 6}, "mean_bond_length_angstrom": {"mean": 2.136, "standard_error": 0.002, "cells": 6}, "formation_energy_ev_per_atom": {"mean": 0.065, "standard_error": 0.003, "cells": 6}, "reuss_lower_bound_on_youngs_modulus_gpa": 5.589, "neighbours": {"As": {"S": {"number": 2.812, "median_distance_angstrom": 2.291}, "Se": {"number": 0.208, "median_distance_angstrom": 2.413}}, "S": {"As": {"number": 0.271, "median_distance_angstrom": 2.291}, "S": {"number": 1.53, "median_distance_angstrom": 2.052}, "Se": {"number": 0.193, "median_distance_angstrom": 2.22}}, "Se": {"As": {"number": 0.185, "median_distance_angstrom": 2.413}, "S": {"number": 1.778, "median_distance_angstrom": 2.22}, "Se": {"number": 0.037, "median_distance_angstrom": 2.331}}}, "spectrum": {"note": "Near and below the gap it includes the defect states that so fast a quench leaves.", "photon_energy_ev": [1.2, 1.7, 2.2, 2.7, 3.2, 3.7, 4.2, 4.7, 5.2], "epsilon_2": [0.068, 0.196, 0.22, 0.644, 2.41, 4.026, 5.022, 5.625, 5.764]}, "notes_on_the_results": {"remarks": ["Cell 4 gave no response to a field. Its gap in r²SCAN is under 0.25 eV, which is too narrow for a finite field.", "HSE06's highest filled and lowest empty levels at Γ, which may be a defect's, lie 2.61, 2.70, 2.37, 0.14 eV apart in the cells. It puts the six levels on each side of the gap 0.71 eV further apart, on average, than r²SCAN does.", "The cells' own indices are 2.140, 2.153, 2.219, 2.272, and those cells' mean density is 2.439 g/cm³."]}, "run_times": ["melt and quench on a learned NEP in LAMMPS, and an anneal on PET-MAD-S 1.6, 6 runs (100 atoms): 1,012 to 1,778 s each on 4 vCPUs (AMD EPYC).", "r²SCAN+rVV10 relaxation in VASP, 6 runs (100 atoms): 504 to 4,524 s each on 16 vCPUs (AMD EPYC, Intel Xeon).", "r²SCAN response to a field in VASP, 3 runs (100 atoms): 1,253 to 1,724 s each on 16 vCPUs (AMD EPYC).", "r²SCAN+rVV10 force constants in VASP, 3 runs (100 atoms): 496 to 1,156 s each on 16 vCPUs (AMD EPYC).", "r²SCAN+rVV10 elastic constants in VASP, 6 runs (100 atoms): 798 to 9,260 s each on 16 vCPUs (AMD EPYC).", "HSE06 levels in VASP, 4 runs (100 atoms): 190 to 2,577 s each on 16 vCPUs (AMD EPYC, Intel Xeon).", "r²SCAN optical spectrum in VASP, 4 runs (100 atoms): 605 to 3,340 s each on 16 vCPUs (AMD EPYC, Intel Xeon).", "r²SCAN response to a field in VASP, with no result: 250 s on 16 vCPUs (AMD EPYC)."]}